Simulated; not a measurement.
{"series": "the step X–H → H in one of that atom's back bonds (X is the site's own atom), at the dangling bonds in a stack of HfO₂/SiO₂ on Si(001)", "what_changes": "the site", "about": "These values are gathered from the members' own records, and the series may have further members that aren't given here. A pair of members is compared in the methods that have both. The methods disagree on it if two put it in opposite orders, each by more than any stated margin, and it's otherwise too close to tell if one is within that margin. Signs are counted likewise. A percentage is null where the mean size is within the margin. Agreement between methods doesn't show that they're right.", "quantities": [{"quantity": "the barrier from the start, in eV", "methods_and_checks": ["Plane-wave PAW DFT, with waves that fade out about a cutoff of 510 eV and end at 561, the one k-point (¼, ¼, ¼) and 0.01 eV of Gaussian smearing. A learned potential proposed each route, and r²SCAN and HSE06 each relaxed its ends and its elastic band, unless a member's note says otherwise. The other hybrids are single points on HSE06's path, and the other functionals on r²SCAN's. Each member has its own lowest route, so the partner atoms can differ, as well as what the series changes. A route has a start and an end. Each is this route's own local minimum, with the reactants or the products side by side, and their lowest form can lie well under it. Against 10 measured activation energies of H₂'s reaction with dangling bonds and of the H's loss, with zero-point terms, HSE06 was 0.35 eV off on average (16% of their size). That missed our marks, but beat predicting no change between like cases. The others' mean misses were: HISS 0.36 eV (17%), r²SCAN 0.39 eV (18%). At the Si and Ge of a channel, its barriers counted from H₂ in the gas were on average 0.33 eV too low (21%), and its energies to free an H atom 0.48 eV too high (18%). Some of the measured barriers count from H₂ dissolved in the oxide, which could move that first error by 0.1 eV (6%) either way. Those are all in Si, SiGe, SiC or SiO₂, and no other material's, passivant's or step's energy was checked."], "members": [{"member": "a dangling bond on Si, backed by three Si, at H116, 0.6 Å into the Si from interface 4, the lower (001) face of Si under SiO₂", "HSE06": 1.51, "HISS": 1.67, "r²SCAN": 1.43, "RPBE": 1.34}, {"member": "a dangling bond on Si, backed by two Si and one O, at H102, 0.6 Å into the Si from interface 1, the upper (001) face of Si under SiO₂", "note": "In HSE06 and r²SCAN the end lies under 0.03 eV below the top, and so is hardly a minimum.", "HSE06": 2.19, "HISS": 2.4, "r²SCAN": 2.12, "RPBE": 2.0}], "agreement": {"margin": 0.05, "all methods": {"on_each_member's_sign": {"agree": 2, "disagree": 0}, "on_each_pair's_order": {"agree": 1, "disagree": 0}}, "HISS against HSE06": {"on_each_member's_sign": {"agree": 2, "disagree": 0}, "on_each_pair's_order": {"agree": 1, "disagree": 0}, "mean_difference": 0.185, "mean_absolute_difference_as_percent_of_the_mean_size": 10.0, "mean_absolute_difference_in_changes_between_members_as_percent_of_their_mean_size": 7.4}, "r²SCAN against HSE06": {"on_each_member's_sign": {"agree": 2, "disagree": 0}, "on_each_pair's_order": {"agree": 1, "disagree": 0}, "mean_difference": -0.075, "mean_absolute_difference_as_percent_of_the_mean_size": 4.1, "mean_absolute_difference_in_changes_between_members_as_percent_of_their_mean_size": 1.5}, "RPBE against HSE06": {"on_each_member's_sign": {"agree": 2, "disagree": 0}, "on_each_pair's_order": {"agree": 1, "disagree": 0}, "mean_difference": -0.18, "mean_absolute_difference_as_percent_of_the_mean_size": 9.7, "mean_absolute_difference_in_changes_between_members_as_percent_of_their_mean_size": 2.9}}}, {"quantity": "the reverse barrier, in eV", "methods_and_checks": ["Plane-wave PAW DFT, with waves that fade out about a cutoff of 510 eV and end at 561, the one k-point (¼, ¼, ¼) and 0.01 eV of Gaussian smearing. A learned potential proposed each route, and r²SCAN and HSE06 each relaxed its ends and its elastic band, unless a member's note says otherwise. The other hybrids are single points on HSE06's path, and the other functionals on r²SCAN's. Each member has its own lowest route, so the partner atoms can differ, as well as what the series changes. A route has a start and an end. Each is this route's own local minimum, with the reactants or the products side by side, and their lowest form can lie well under it. Against 10 measured activation energies of H₂'s reaction with dangling bonds and of the H's loss, with zero-point terms, HSE06 was 0.35 eV off on average (16% of their size). That missed our marks, but beat predicting no change between like cases. The others' mean misses were: HISS 0.36 eV (17%), r²SCAN 0.39 eV (18%). At the Si and Ge of a channel, its barriers counted from H₂ in the gas were on average 0.33 eV too low (21%), and its energies to free an H atom 0.48 eV too high (18%). Some of the measured barriers count from H₂ dissolved in the oxide, which could move that first error by 0.1 eV (6%) either way. Those are all in Si, SiGe, SiC or SiO₂, and no other material's, passivant's or step's energy was checked."], "members": [{"member": "a dangling bond on Si, backed by three Si, at H116, 0.6 Å into the Si from interface 4, the lower (001) face of Si under SiO₂", "HSE06": 0.2, "HISS": 0.25, "r²SCAN": 0.19, "RPBE": 0.19}, {"member": "a dangling bond on Si, backed by two Si and one O, at H102, 0.6 Å into the Si from interface 1, the upper (001) face of Si under SiO₂", "note": "In HSE06 and r²SCAN the end lies under 0.03 eV below the top, and so is hardly a minimum.", "HSE06": 0.01, "HISS": 0.03, "r²SCAN": 0.0, "RPBE": 0.0}], "agreement": {"margin": 0.05, "all methods": {"on_each_member's_sign": {"agree": 1, "disagree": 0, "too_close_to_tell": 1}, "on_each_pair's_order": {"agree": 1, "disagree": 0}}, "HISS against HSE06": {"on_each_member's_sign": {"agree": 1, "disagree": 0, "too_close_to_tell": 1}, "on_each_pair's_order": {"agree": 1, "disagree": 0}, "mean_difference": 0.035, "mean_absolute_difference_as_percent_of_the_mean_size": 33.3, "mean_absolute_difference_in_changes_between_members_as_percent_of_their_mean_size": 15.8}, "r²SCAN against HSE06": {"on_each_member's_sign": {"agree": 1, "disagree": 0, "too_close_to_tell": 1}, "on_each_pair's_order": {"agree": 1, "disagree": 0}, "mean_difference": -0.01, "mean_absolute_difference_as_percent_of_the_mean_size": 9.5, "mean_absolute_difference_in_changes_between_members_as_percent_of_their_mean_size": 0.0}, "RPBE against HSE06": {"on_each_member's_sign": {"agree": 1, "disagree": 0, "too_close_to_tell": 1}, "on_each_pair's_order": {"agree": 1, "disagree": 0}, "mean_difference": -0.01, "mean_absolute_difference_as_percent_of_the_mean_size": 9.5, "mean_absolute_difference_in_changes_between_members_as_percent_of_their_mean_size": 0.0}}}, {"quantity": "the reaction energy, in eV", "methods_and_checks": ["Plane-wave PAW DFT, with waves that fade out about a cutoff of 510 eV and end at 561, the one k-point (¼, ¼, ¼) and 0.01 eV of Gaussian smearing. A learned potential proposed each route, and r²SCAN and HSE06 each relaxed its ends and its elastic band, unless a member's note says otherwise. The other hybrids are single points on HSE06's path, and the other functionals on r²SCAN's. Each member has its own lowest route, so the partner atoms can differ, as well as what the series changes. A route has a start and an end. Each is this route's own local minimum, with the reactants or the products side by side, and their lowest form can lie well under it. Against 10 measured activation energies of H₂'s reaction with dangling bonds and of the H's loss, with zero-point terms, HSE06 was 0.35 eV off on average (16% of their size). That missed our marks, but beat predicting no change between like cases. The others' mean misses were: HISS 0.36 eV (17%), r²SCAN 0.39 eV (18%). At the Si and Ge of a channel, its barriers counted from H₂ in the gas were on average 0.33 eV too low (21%), and its energies to free an H atom 0.48 eV too high (18%). Some of the measured barriers count from H₂ dissolved in the oxide, which could move that first error by 0.1 eV (6%) either way. Those are all in Si, SiGe, SiC or SiO₂, and no other material's, passivant's or step's energy was checked."], "members": [{"member": "a dangling bond on Si, backed by three Si, at H116, 0.6 Å into the Si from interface 4, the lower (001) face of Si under SiO₂", "HSE06": 1.31, "HISS": 1.42, "r²SCAN": 1.23, "RPBE": 1.16}, {"member": "a dangling bond on Si, backed by two Si and one O, at H102, 0.6 Å into the Si from interface 1, the upper (001) face of Si under SiO₂", "note": "In HSE06 and r²SCAN the end lies under 0.03 eV below the top, and so is hardly a minimum.", "HSE06": 2.18, "HISS": 2.37, "r²SCAN": 2.12, "RPBE": 1.99}], "agreement": {"margin": 0.05, "all methods": {"on_each_member's_sign": {"agree": 2, "disagree": 0}, "on_each_pair's_order": {"agree": 1, "disagree": 0}}, "HISS against HSE06": {"on_each_member's_sign": {"agree": 2, "disagree": 0}, "on_each_pair's_order": {"agree": 1, "disagree": 0}, "mean_difference": 0.15, "mean_absolute_difference_as_percent_of_the_mean_size": 8.6, "mean_absolute_difference_in_changes_between_members_as_percent_of_their_mean_size": 9.2}, "r²SCAN against HSE06": {"on_each_member's_sign": {"agree": 2, "disagree": 0}, "on_each_pair's_order": {"agree": 1, "disagree": 0}, "mean_difference": -0.07, "mean_absolute_difference_as_percent_of_the_mean_size": 4.0, "mean_absolute_difference_in_changes_between_members_as_percent_of_their_mean_size": 2.3}, "RPBE against HSE06": {"on_each_member's_sign": {"agree": 2, "disagree": 0}, "on_each_pair's_order": {"agree": 1, "disagree": 0}, "mean_difference": -0.17, "mean_absolute_difference_as_percent_of_the_mean_size": 9.7, "mean_absolute_difference_in_changes_between_members_as_percent_of_their_mean_size": 4.6}}}, {"quantity": "the top's height over the separated reactants, with the site neutral, any molecule in the gas and any carrier at the band edge of Si, in eV", "methods_and_checks": ["Plane-wave PAW DFT, with waves that fade out about a cutoff of 510 eV and end at 561, the one k-point (¼, ¼, ¼) and 0.01 eV of Gaussian smearing. A learned potential proposed each route, and r²SCAN and HSE06 each relaxed its ends and its elastic band, unless a member's note says otherwise. The other hybrids are single points on HSE06's path, and the other functionals on r²SCAN's. Each member has its own lowest route, so the partner atoms can differ, as well as what the series changes. A route has a start and an end. Each is this route's own local minimum, with the reactants or the products side by side, and their lowest form can lie well under it. Against 10 measured activation energies of H₂'s reaction with dangling bonds and of the H's loss, with zero-point terms, HSE06 was 0.35 eV off on average (16% of their size). That missed our marks, but beat predicting no change between like cases. The others' mean misses were: HISS 0.36 eV (17%), r²SCAN 0.39 eV (18%). At the Si and Ge of a channel, its barriers counted from H₂ in the gas were on average 0.33 eV too low (21%), and its energies to free an H atom 0.48 eV too high (18%). Some of the measured barriers count from H₂ dissolved in the oxide, which could move that first error by 0.1 eV (6%) either way. Those are all in Si, SiGe, SiC or SiO₂, and no other material's, passivant's or step's energy was checked."], "members": [{"member": "a dangling bond on Si, backed by three Si, at H116, 0.6 Å into the Si from interface 4, the lower (001) face of Si under SiO₂", "HSE06": 1.51, "HISS": 1.67, "r²SCAN": 1.43, "RPBE": 1.34}, {"member": "a dangling bond on Si, backed by two Si and one O, at H102, 0.6 Å into the Si from interface 1, the upper (001) face of Si under SiO₂", "note": "In HSE06 and r²SCAN the end lies under 0.03 eV below the top, and so is hardly a minimum.", "HSE06": 2.19, "HISS": 2.4, "r²SCAN": 2.12, "RPBE": 1.99}], "agreement": {"margin": 0.05, "all methods": {"on_each_member's_sign": {"agree": 2, "disagree": 0}, "on_each_pair's_order": {"agree": 1, "disagree": 0}}, "HISS against HSE06": {"on_each_member's_sign": {"agree": 2, "disagree": 0}, "on_each_pair's_order": {"agree": 1, "disagree": 0}, "mean_difference": 0.185, "mean_absolute_difference_as_percent_of_the_mean_size": 10.0, "mean_absolute_difference_in_changes_between_members_as_percent_of_their_mean_size": 7.4}, "r²SCAN against HSE06": {"on_each_member's_sign": {"agree": 2, "disagree": 0}, "on_each_pair's_order": {"agree": 1, "disagree": 0}, "mean_difference": -0.075, "mean_absolute_difference_as_percent_of_the_mean_size": 4.1, "mean_absolute_difference_in_changes_between_members_as_percent_of_their_mean_size": 1.5}, "RPBE against HSE06": {"on_each_member's_sign": {"agree": 2, "disagree": 0}, "on_each_pair's_order": {"agree": 1, "disagree": 0}, "mean_difference": -0.185, "mean_absolute_difference_as_percent_of_the_mean_size": 10.0, "mean_absolute_difference_in_changes_between_members_as_percent_of_their_mean_size": 4.4}}}]}